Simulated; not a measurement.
{"formula": "Y3AgAu2In3", "space_group": "P-62m", "property": "surface energy and work function", "of": {"face": "(1 1 -2 1)", "terminations": ["2 Au, with 2 Y at 0.25 Å beneath it as cut", "AgIn, with Y at 0.48 Å beneath it as cut"]}, "method": {"name": "r²SCAN on a slab", "program": "dft", "known_error": "In our r²SCAN tests, work functions were 0.2 eV too low on average and up to 0.7 (37 faces of 16 crystals), and five elements' mean surface energies within 21% of measurement; compounds' are untested."}, "notes": ["The surface stress is rough: in our test on one face of a metal, it went from 0.8 to 1.9 N/m with the mesh and the thickness.", "The slab's two sides differ, so its energy and stress are their means, and any pair of numbers is in the order of the terminations.", "The slab is bare and stoichiometric. A learned potential (PET-OMat) chose its cut and starting positions, from which r²SCAN relaxed it, with its middle held. A reconstruction may have been missed, and no other thickness was tried.", "The values leave out spin–orbit coupling."], "structure": {"cell": {"a": 7.769, "c": 3.934}, "sites": [["Y", "3f", 0.4079, 0, 0], ["Ag", "1a", 0, 0, 0], ["Au", "2d", "1/3", "2/3", 0.5], ["In", "3g", 0.7398, 0, 0.5]], "relaxed_in": "r²SCAN", "starting_structure": "a calculated one from the Open Quantum Materials Database", "slab": {"atoms": 36, "thickness_A": 11.1, "surface_cell": {"a": 8.71, "b": 8.71, "gamma": 101.2}}}, "values": {"mean_surface_energy_J_per_m2": 1.07, "work_function_eV": [3.62, 4.07], "mean_tensile_surface_stress_averaged_over_directions_N_per_m": 1.2, "outer_atoms_move_out_from_slab_middle_A": [{"Au": -0.23}, {"In": -0.06, "Ag": -0.02}]}, "ground_state": {"method": "r²SCAN", "program": "dft", "energy_above_hull_meV_per_atom": 0, "magnetic_order": "none"}, "notes_on_the_results": {"notes": ["The cut breaks 12.1 Y–In (3.24 to 3.40 Å), 8.1 Y–Au (3.07 Å), 4.0 Ag–In (2.82 Å), 2.7 Au–In (2.92 Å) and 1.3 Y–Ag (3.17 Å) bonds per nm², for the two new faces together."]}, "run_times": {"this_property": ["The learned potential PET-OMat, first guess at the structure, which DFT may not use (9 atoms): 12 s on 4 vCPUs (AMD EPYC).", "The learned potential PET-OMat, screening and relaxations of candidate slabs, 3 runs (at most 112 atoms): from 29 s (1 face) to 3.6 min (11 faces) on 16 vCPUs (AMD EPYC), summing to 4.9 min.", "r²SCAN relaxation in a fixed cell, 4 runs (cell with vacuum): from 39 s (27 atoms, 25 k-points, 4 steps) to 2.8 min (36 atoms, 25 k-points, 5 steps) on 16 vCPUs (Intel Xeon), summing to 6.8 min.", "r²SCAN single point, 5 runs: from 28 s (27 atoms, 49 k-points, cell with vacuum) to 1.7 min (36 atoms, 56 k-points, cell with vacuum) on 16 vCPUs, summing to 5.2 min.", "r²SCAN single point, 3 runs (9 atoms): from 35 s (833 k-points) to 2.9 min (1,176 k-points) on 4 vCPUs (Intel Xeon), summing to 6.1 min.", "Together these used 4.9 vCPU-hours.", "These runs were for 4 cuts of its faces together."]}}